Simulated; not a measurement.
{"formula": "FeCo2AuN", "space_group": "P4/mmm", "property": "orbital make-up of the electronic states", "method": {"name": "r²SCAN, with Löwdin's projections of the states", "program": "our DFT code", "known_error": "In our tests on 61 crystals, our DFT code and VASP agreed within 0.05 eV on a centre and 1 point on a share nine times in ten, but another choice of orbitals often changes a share by 10 to 60% of itself, and typically moves a centre by 0.1 eV, or by 0.3 for an early metal's d and 0.7 for a metal's p."}, "notes": ["Our DFT code projects the states on free atoms' orbitals, made orthogonal by Löwdin's method, and our own script averages over energy, so counts and shares are approximate.", "A shell's centre is the mean energy of the middle 80% of its filled states, over all its element's atoms, and its marks are the means around their 10% and 90% points. Its count includes its share of the bonds, so a formally empty shell has one too.", "What a shell has below the lowest energy that is counted, as in the 2s bands of N, O and F, is left out, so its count can be short.", "Energies are from the Fermi level, and states are counted down to −12 eV. A shell may have gaps between its marks, so its centre is a mean and needn't be a level. Weight in a distant band can pull a mark far out, and the centre too.", "Densities of states are of both spins, and are converged to about 5%, except beside narrow peaks and in dips. Those at the Fermi level are averaged over about 0.1 eV, so beside a steep edge they take in its tail.", "The rest of the states lies in shells that aren't named, such as most elements' outer s, or in no orbital, as between the atoms. Most metals' empty p shells aren't projected on, so their neighbours' counts and shares take in part of that weight.", "These states are calculated without spin–orbit coupling, which would split Au 5d.", "The remaining notes are on the crystal's structure and ground state.", "r²SCAN can give a metal moments that are too large, or that the real one lacks, and can choose the wrong order.", "r²SCAN puts the magnetic metals Cr, Fe and Co too low in energy beside many of their compounds, so this crystal's energy above the hull may be too high."], "values": {"filled_shells": {"Fe 3d": {"electrons_per_atom": 6.5, "centre_eV": -3.47, "lower_mark_eV": -6.3, "upper_mark_eV": -1.0}, "Co 3d": {"electrons_per_atom": 7.7, "centre_eV": -2.51, "lower_mark_eV": -5.6, "upper_mark_eV": -0.8}, "Au 5d": {"electrons_per_atom": 9.7, "centre_eV": -5.26, "lower_mark_eV": -6.4, "upper_mark_eV": -2.9}, "N 2p": {"electrons_per_atom": 4.4, "centre_eV": -6.62, "lower_mark_eV": -8.5, "upper_mark_eV": -2.7}}, "states_at_the_fermi_level_per_eV_per_atom": 0.56, "mean_states_per_eV_per_atom_in_ranges_from_the_fermi_level": {"−1.5 to 0 eV": 0.75, "−0.3 to 0 eV": 0.57, "0 to 0.3 eV": 0.53, "0 to 1.5 eV": 0.81}, "shares_at_the_fermi_level_percent": {"Co 3d": 57, "Fe 3d": 25, "Au 5d": 5, "N 2p": 4, "the rest": 9}, "states_at_the_fermi_level_per_eV_per_atom_of_its_element": {"Fe 3d": 0.69, "Co 3d": 0.79, "Au 5d": 0.15, "N 2p": 0.12}}, "structure": {"cell": {"a": 3.811, "c": 3.91}, "sites": [["Fe", "1a", 0, 0, 0], ["Co", "2e", 0, 0.5, 0.5], ["Au", "1c", 0.5, 0.5, 0], ["N", "1b", 0, 0, 0.5]], "relaxed_in": "r²SCAN", "starting_structure": "a calculated one from the Alexandria database"}, "ground_state": {"method": "r²SCAN", "program": "our DFT code", "energy_above_hull_meV_per_atom": 62, "magnetic_order": "ferromagnetic"}, "notes_on_the_results": {"notes": ["Within 1.5 eV of the Fermi level the density of states, per eV and atom and averaged over about 0.1 eV, is highest (1.60) at +0.70 eV. It stays above half of that from +0.53 to +1.03 eV. Within 1.5 eV of the Fermi level it is lowest (0.43) at +0.35 eV."]}, "run_times": {"this_property": ["Our DFT code, r²SCAN single point with density of states (5 atoms, 9×9×9 k-mesh, 17×17×17 k-mesh for the density of states, spin-polarised): 17 s on 16 vCPUs (AMD EPYC)."]}}